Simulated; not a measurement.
{"defect": "a vacancy of O", "place": "5.0 Å into the amorphous Al₂O₃ from interface 1, amorphous HfO₂ under amorphous Al₂O₃", "stack": "amorphous HfO₂ on amorphous Al₂O₃", "series": ["the O vacancy in a stack of amorphous HfO₂ on amorphous Al₂O₃, by its depth at interface 1, amorphous HfO₂ under amorphous Al₂O₃"], "model": "The clean cell has 250 atoms and is 11.0 × 11.0 Å in the plane. It repeats 12 Å of amorphous HfO₂ and 11 Å of amorphous Al₂O₃, with no vacuum. The periodic stack has 12 Å of amorphous HfO₂ and 11 Å of amorphous Al₂O₃, with two abrupt interfaces and no hydrogen. Both glasses were melted and quenched together, with walls to keep their cations from mixing, on the learned potential NEP89, and then annealed on the learned potential PET-MAD, while a restraint kept the layers from polarising along the normal. This one was chosen from 8 that r²SCAN relaxed, by their energies, gaps, built-in fields and odd coordinations. r²SCAN aged it by keeping whichever of 210 local disturbances lowered it, and relaxed its atoms and its period at a fixed area. It is one model of many possible local structures.", "method": "Plane-wave PAW DFT in our DFT code, with waves that fade out about a cutoff of 510 eV and end at 561, the one k-point (¼, ¼, ¼) and 0.01 eV of Gaussian smearing. The meta-GGA r²SCAN and the screened hybrid HSE06 each relaxed all the atoms, at a fixed lattice. The learned potential PET-MAD, which knows no charge, relaxed 50 starts near this site and proposed 16 forms. Rough neutral single points, and then the relaxed states' orbitals, suggested which charges could be stable with the Fermi level between about -0.2 and 5.7 eV on HSE06's scale below. No charge past ±4 was tried, nor past ±2 in a cell that differs from the clean one only by an O atom or an added H. r²SCAN relaxed the likeliest forms, and some that were built by rule, with the charge +2, +1, 0 or −1. In each charge that it held, it also relaxed any new form among the lowest two that another learned potential found from those forms and 32 or more distortions. That search had two rounds, whose starts and forms are counted together, repeats included. The second had more and other distortions, and handed up to twice as many forms to r²SCAN. HSE06 relaxed the lowest of them and further starts, with the charge +2, +1 or 0. Each charge's lowest state was then solved again, in every functional, with a free spin and a search for lower electronic states. A charge counts only if it stays at the defect. Its periodic images are removed by this study's own solution of Komsa and Pasquarello's model, with a Gaussian charge and a fitted dipole between layers of calculated permittivity, lined up at the far atoms. As a check, HSE06 relaxed each state again in a cell of twice the area, without that search. A layer's band edges are calculated apart, in the same functional on a k-mesh, and lined up by the potential at its inner atoms. They are the bulk material's, and lack a thin layer's confinement, though a monolayer's are those of the lone sheet. A crystal's have r²SCAN's shift from spin–orbit coupling, which nothing else has, and a glass's lie in the tails of its bands. No energy has vibrations or temperature.", "known_errors": "Against 10 measured levels of dangling bonds at Si and SiC under SiO₂, HSE06 was 0.58 eV off on average (28% of the gap). That failed our check, as it did no better between like cases than predicting no change. On Si its +1/0 levels were on average 0.31 eV too low (28%), and its 0/−1 levels 0.13 eV too high (12%). On SiC those of a C adatom over a second-layer C, which may not be the measured centre, were 2.01 eV too high (62%). Against 46 measured levels of main-group defects in bulk crystals, placed in the middle of such stacks' channels, HSE06 gave a value for 43, and was 0.13 eV off on average (7% of the gap). That missed our marks, but beat predicting no change between like cases. Against 24 measured levels of transition metals placed likewise, HSE06 was 0.18 eV off on average (13% of the gap). That passed our check. Against 9 measured levels in insulators, which are less surely assigned, HSE06 gave a value for 7, and was 0.54 eV off on average (8% of the insulator's calculated gap), mostly too low. That missed our marks, but beat predicting no change between like cases. Against 36 measured valence offsets at insulators, HSE06 was 0.73 eV off on average (36% of their size), mostly too low. That missed our marks, but beat predicting no change between like cases. HSE06's isotropic hyperfine couplings were a median of 22% from 9 measured ones. That missed our marks, but beat predicting no change between like cases. This stack's HSE06 barrier for electrons from amorphous HfO₂ into amorphous Al₂O₃, as a mean over its interfaces, is 0.35 eV (126%) under the difference of their measured barriers on Si, and has the opposite sign, so which side's band edge is the higher is probably wrong here. A 4×4 k-mesh moved r²SCAN's formation energies of seven defects by up to 0.03 eV (about 1%) in a stack on Si that is 12 Å wide, and a Si vacancy's by 0.18 eV (about 5%) in one of 11 Å. The search for forms had one round unless the method says two, and it can miss a lower one, above all in a glass. After one round, a harder search put some charge over 0.1 eV lower in r²SCAN in 18 of 70 random defects, by 0.55 eV on average (19% of those formation energies) and up to 1.3. After two, a third round did so in 8 of 50 others, by 0.47 eV on average (23% of those formation energies) and up to 1.0. A state with fewer than two unpaired electrons had our DFT code's light search for lower electronic states, and its standard one lowered none of 180 such states. In 139 defects, VASP's r²SCAN levels on the same structures differed by 0.02 eV on average (0.8% of the first layer's HSE06 gap).", "notes": ["In HSE06 these atoms have left their sites in the clean stack, by up to 1.6 Å: in charge +2 and +1, O82 and O88. The energies and levels of such a charge include that rearrangement.", "In charge 0 the atoms ended in different forms in HSE06 and r²SCAN, so part of their difference is one of structure.", "In HSE06's charge +2 and +1 the stack has rebonded well beyond the defect, and an atom over 5 Å away has moved by over 1 Å. Its energy and levels include that rearrangement.", "In a cell of twice the area, charge 0 relaxed to other bonds, which is part of its change there.", "In HSE06's charge +2 and +1 the atoms that have moved or rebonded reach nearly or right across the cell, so that form may need its own periodic images. A cell of twice the area gave no check of it.", "In HSE06 the far atoms' potential fits the model of charge +2 and +1 poorly, so its correction is less sure.", "No vacancy was annealed. An ionic glass can close up around an ionised one, so charge +2 may reach lower forms, which would raise its levels. In two bulk cells of amorphous IGZO, anneals gained 0.5 to 0.9 eV, though much of that may have been the glass's own ageing.", "In HSE06 the conduction band of amorphous Al₂O₃ reaches into the gap of amorphous HfO₂, to 5.48 eV, so a level or a Fermi level over that lies in that band."], "conventions": "Edges, levels and orbitals count from each functional's own valence edge of amorphous HfO₂, where that layer comes nearest to the defect. A formation energy has the Fermi level there, and exchanges atoms with O₂ molecules. Atoms keep their numbers in the clean stack. The near atoms' places count from the defect's centre, with z across the layers. Each is at its periodic image nearest that, so a bond may cross the cell's edge. An IAO charge is an atom's charge in our DFT code's intrinsic atomic orbitals. A distortion includes any shift of whole layers against each other, which so small a cell can exaggerate.", "the_site_in_the_clean_stack_in_HSE06": {"atoms": [{"atom": "O63", "bonds_angstrom": ["Al 1.830", "Al 1.836", "Al 1.854"], "bond_angles_degrees": [107.1, 117.4, 134.0], "iao_charge": -0.88}], "distances_between_its_neighbours_angstrom": [2.97, 3.15, 3.38]}, "band_edges_eV": {"HSE06": {"amorphous HfO₂": {"valence": 0.0, "conduction": 5.55}, "amorphous Al₂O₃": {"valence": 0.04, "conduction": 5.48}}, "HISS": {"amorphous HfO₂": {"valence": 0.0, "conduction": 6.36}, "amorphous Al₂O₃": {"valence": -0.04, "conduction": 6.47}}, "TASK": {"amorphous HfO₂": {"valence": 0.0, "conduction": 5.32}, "amorphous Al₂O₃": {"valence": 0.11, "conduction": 6.22}}, "r²SCAN": {"amorphous HfO₂": {"valence": 0.0, "conduction": 4.44}, "amorphous Al₂O₃": {"valence": 0.11, "conduction": 4.48}}}, "lowest held charges as the Fermi level rises through the gap of amorphous HfO₂": {"HSE06": ["+2", "0"], "HISS": ["+2", "0"], "TASK": ["+2", "0"], "r²SCAN": ["+2", "0"]}, "charge_transition_levels": [{"charges": "+2/+1", "eV": {"HSE06": 3.84, "HISS": 4.53, "TASK": 3.32, "r²SCAN": 3.01}, "against amorphous HfO₂": {"in the gap": ["HSE06", "HISS", "TASK", "r²SCAN"]}, "in_HSE06": {"both_charges_can_be_the_lowest": false, "mass_weighted_distortion_angstrom_root_u": 5.7, "note": "The two charges differ in their bonds, so the distortion and any relaxation energy include that rebonding, which may have a barrier.", "from the edges of amorphous HfO₂, eV": {"over_valence": 3.84, "under_conduction": 1.72}, "from the edges of amorphous Al₂O₃, eV": {"over_valence": 3.8, "under_conduction": 1.64}, "at the fixed atoms of charge +2": {"vertical_level_eV": 5.35, "relaxation_energy_eV": 1.51}, "at the fixed atoms of charge +1": {"vertical_level_eV": 1.62, "relaxation_energy_eV": 2.22}}}, {"charges": "+2/0", "eV": {"HSE06": 3.54, "HISS": 4.26, "TASK": 2.94, "r²SCAN": 2.75}, "against amorphous HfO₂": {"in the gap": ["HSE06", "HISS", "TASK", "r²SCAN"]}, "in_HSE06": {"both_charges_can_be_the_lowest": true, "mass_weighted_distortion_angstrom_root_u": 28.2, "note": "The two charges differ in their bonds, so the distortion and any relaxation energy include that rebonding, which may have a barrier.", "from the edges of amorphous HfO₂, eV": {"over_valence": 3.54, "under_conduction": 2.02}, "from the edges of amorphous Al₂O₃, eV": {"over_valence": 3.5, "under_conduction": 1.94}}}, {"charges": "+1/0", "eV": {"HSE06": 3.24, "HISS": 3.99, "TASK": 2.56, "r²SCAN": 2.49}, "against amorphous HfO₂": {"in the gap": ["HSE06", "HISS", "TASK", "r²SCAN"]}, "in_HSE06": {"both_charges_can_be_the_lowest": false, "mass_weighted_distortion_angstrom_root_u": 27.6, "note": "The two charges differ in their bonds, so the distortion and any relaxation energy include that rebonding, which may have a barrier.", "from the edges of amorphous HfO₂, eV": {"over_valence": 3.24, "under_conduction": 2.32}, "from the edges of amorphous Al₂O₃, eV": {"over_valence": 3.2, "under_conduction": 2.24}, "at the fixed atoms of charge +1": {"vertical_level_eV": 5.36, "relaxation_energy_eV": 2.12}, "at the fixed atoms of charge 0": {"vertical_level_eV": 0.75, "relaxation_energy_eV": 2.49}}}], "U = E(q+1) + E(q−1) − 2E(q), in eV, by q": {"+1": {"HSE06": -0.6, "HISS": -0.54, "TASK": -0.75, "r²SCAN": -0.52}}, "charge_states": [{"charge": "+2", "formation_energy_eV": {"HSE06": -0.36, "HISS": -1.28, "r²SCAN": 1.55}, "in_HSE06": {"net_spin_moment_mu_B": 0, "atoms": [{"atom": "Al140", "bonds_angstrom": {"O116": 1.742, "O228": 1.754, "O82": 1.798, "O78": 1.823}, "bond_angles_degrees": [90.1, 102.6, 104.5, 111.2, 116.6, 124.1], "iao_charge": 1.35, "iao_charge_in_the_clean_stack": 1.38}, {"atom": "Al160", "bonds_angstrom": {"O183": 1.733, "O223": 1.759, "O45": 1.768, "O200": 1.807}, "bond_angles_degrees": [86.6, 88.3, 104.2, 105.3, 128.2, 152.1], "iao_charge": 1.34, "iao_charge_in_the_clean_stack": 1.3}, {"atom": "Al128", "bonds_angstrom": {"O176": 1.777, "O55": 1.78, "O241": 1.831, "O240": 1.832, "O195": 2.228}, "iao_charge": 1.34, "iao_charge_in_the_clean_stack": 1.29}, {"atom": "Hf8", "bonds_angstrom": {"O213": 1.984, "O77": 2.044, "O41": 2.058, "O103": 2.059, "O90": 2.17, "O226": 2.253}, "iao_charge": 1.55, "iao_charge_in_the_clean_stack": 1.58}, {"atom": "O82", "bonds_angstrom": {"Al140": 1.798, "Al131": 1.813, "Hf22": 2.301}, "bond_angles_degrees": [90.5, 90.9, 132.4], "iao_charge": -0.91, "iao_charge_in_the_clean_stack": -0.86}, {"atom": "Hf13", "bonds_angstrom": {"O88": 1.996, "O83": 2.06, "O74": 2.075, "O118": 2.084, "O216": 2.163, "O66": 2.229}, "iao_charge": 1.6, "iao_charge_in_the_clean_stack": 1.6}, {"atom": "O44", "bonds_angstrom": {"Al156": 1.743, "Hf15": 1.981, "Hf27": 2.2}, "bond_angles_degrees": [108.5, 108.9, 119.5], "iao_charge": -0.79, "iao_charge_in_the_clean_stack": -0.81}, {"atom": "Hf17", "bonds_angstrom": {"O197": 1.988, "O85": 2.051, "O201": 2.079, "O210": 2.11, "O81": 2.291, "O93": 2.437}, "iao_charge": 1.68, "iao_charge_in_the_clean_stack": 1.66}], "distances_across_the_defect_angstrom": {"Al160–Al128": 3.49, "Al140–Al128": 4.55, "Al140–Al160": 5.02}, "new_bonds_angstrom": {"Hf3–O86": 2.31, "Hf8–O90": 2.17, "Hf22–O88": 2.42, "Hf22–O103": 2.38, "Hf36–O184": 2.36, "O82–Al140": 1.8, "O108–Al147": 1.88, "Al131–O226": 1.97}, "broken_bonds_angstrom": {"Hf8–O82": 3.97, "Hf13–O44": 3.43, "Hf17–O50": 3.34, "Hf28–O90": 2.93, "Hf38–O46": 2.93, "Hf40–O226": 3.7, "O86–Al161": 2.67, "O88–Al124": 3.45, "O108–Al144": 2.85, "Al147–O183": 3.45}, "largest_move_of_a_host_atom_angstrom": {"within 5 Å": 1.61, "beyond": 1.61}, "included_correction_for_periodic_images_eV": 0.25, "near_atoms_angstrom": {"Al128": [1.94, -0.15, 0.56], "O183": [-1.3, -1.42, 0.98], "O240": [1.31, -1.84, 0.25], "Al160": [-1.26, 0.03, 1.93], "Al165": [-0.39, -2.41, -0.09], "O195": [1.38, 2.0, 0.62], "O119": [-1.53, 2.17, -0.23], "O176": [2.49, 0.36, -1.05], "O55": [1.65, 0.13, 2.29], "Al153": [-0.34, 2.66, 0.95], "O78": [-0.64, -2.1, -1.86], "O45": [-0.58, 1.61, 2.34], "O116": [-1.57, 0.82, -2.59], "O223": [-2.87, 0.37, 1.3], "Al140": [-0.82, -0.7, -3.01], "Al152": [-1.0, 2.4, -1.92], "O228": [0.82, -0.23, -3.4], "O200": [-0.81, -0.53, 3.59], "O241": [3.68, -0.41, 1.08], "O82": [-1.11, -1.11, -4.74], "Al131": [0.25, -0.02, -5.24], "O88": [1.4, -1.1, -5.94], "Hf22": [-0.32, -2.79, -6.09], "O201": [-4.89, 2.54, -4.07], "O226": [-0.81, 0.49, -6.83], "O74": [4.36, -1.9, -5.05], "Al156": [-4.89, -1.68, -4.69], "Hf15": [-2.95, 0.08, -6.57], "O210": [-2.32, 4.14, -5.59], "Hf13": [3.3, -0.89, -6.53], "O66": [4.49, 0.89, -5.91], "O81": [-3.84, -5.5, -3.57], "O103": [-2.04, -1.64, -7.26], "O44": [-4.31, -1.34, -6.3], "O118": [2.53, 0.76, -7.55], "Hf17": [-4.41, 4.13, -5.31], "O83": [3.07, -2.88, -7.01], "O41": [0.29, -2.39, -8.07], "Hf27": [-3.56, -3.21, -7.18], "O197": [5.05, 5.26, -4.77], "Hf8": [-0.83, -0.78, -8.69], "O216": [4.35, -1.08, -8.41], "O85": [5.45, 3.6, -6.93], "O213": [0.75, 0.06, -9.53], "O93": [-3.66, -5.45, -7.15], "O90": [-1.64, 0.77, -9.98], "O77": [-1.35, -2.16, -10.11]}}, "higher_forms_without_the_electronic_search": {"r²SCAN": [{"eV_higher": 0.34, "net_spin_moment_mu_B": 0, "new_bonds_angstrom": {"Hf3–O86": 2.29, "Hf8–O90": 2.18, "Hf15–O82": 2.73, "Hf22–O88": 2.39, "Hf22–O103": 2.32, "Hf36–O184": 2.41, "O82–Al140": 1.8, "O108–Al147": 1.97, "O119–Al160": 1.83, "Al128–O195": 2.08, "Al131–O226": 1.98, "Al153–O209": 2.19}, "broken_bonds_angstrom": {"Hf8–O82": 3.99, "Hf13–O44": 3.47, "Hf17–O50": 3.26, "Hf28–O90": 2.86, "Hf38–O46": 2.96, "Hf40–O226": 3.66, "O86–Al161": 2.69, "O88–Al124": 3.43, "O108–Al144": 2.74, "Al147–O183": 3.57, "Al160–O200": 2.98}}, {"eV_higher": 1.06, "net_spin_moment_mu_B": 0, "new_bonds_angstrom": {"Hf8–O90": 2.54, "O108–Al147": 1.88, "Al128–O195": 2.22}, "broken_bonds_angstrom": {"O108–Al144": 2.81, "Al147–O183": 3.4}}, {"eV_higher": 1.12, "net_spin_moment_mu_B": 0, "new_bonds_angstrom": {"Hf8–O90": 2.36, "Hf12–O117": 2.72, "Hf22–O53": 2.66, "Hf22–O103": 2.26, "Hf36–O184": 2.59, "O108–Al147": 1.89, "O115–Al126": 2.21, "Al128–O195": 2.21, "Al140–O244": 1.88}, "broken_bonds_angstrom": {"O96–Al152": 2.67, "O108–Al144": 2.8, "Al132–O244": 3.21, "Al147–O183": 3.33}}, {"eV_higher": 1.2, "net_spin_moment_mu_B": 0, "new_bonds_angstrom": {"Hf8–O90": 2.49, "O55–Al160": 2.01, "O108–Al147": 1.91, "O115–Al126": 2.07}, "broken_bonds_angstrom": {"O55–Al125": 2.95, "O108–Al144": 2.73, "Al147–O183": 3.4}}]}}, {"charge": "+1", "formation_energy_eV": {"HSE06": 3.48, "HISS": 3.26, "r²SCAN": 4.56}, "in_HSE06": {"net_spin_moment_mu_B": 1, "atoms": [{"atom": "Al140", "bonds_angstrom": {"O116": 1.749, "O228": 1.755, "O78": 1.771, "O82": 1.804}, "bond_angles_degrees": [90.1, 102.8, 105.2, 110.6, 118.4, 122.6], "iao_charge": 1.35, "iao_charge_in_the_clean_stack": 1.38}, {"atom": "Al160", "bonds_angstrom": {"O183": 1.801, "O223": 1.807, "O45": 1.848, "O200": 1.891}, "bond_angles_degrees": [83.4, 83.8, 93.9, 100.9, 119.6, 175.3], "iao_charge": 1.14, "iao_charge_in_the_clean_stack": 1.3}, {"atom": "Al128", "bonds_angstrom": {"O55": 1.815, "O176": 1.828, "O240": 1.876, "O241": 2.039, "O195": 2.221}, "iao_charge": 1.1, "iao_charge_in_the_clean_stack": 1.29}, {"atom": "Hf8", "bonds_angstrom": {"O213": 1.99, "O41": 2.045, "O77": 2.052, "O103": 2.053, "O90": 2.201, "O226": 2.218}, "iao_charge": 1.54, "iao_charge_in_the_clean_stack": 1.58}, {"atom": "O82", "bonds_angstrom": {"Al140": 1.804, "Al131": 1.808, "Hf22": 2.254}, "bond_angles_degrees": [90.1, 92.1, 129.5], "iao_charge": -0.91, "iao_charge_in_the_clean_stack": -0.86}, {"atom": "Hf13", "bonds_angstrom": {"O88": 2.002, "O83": 2.053, "O74": 2.066, "O118": 2.082, "O216": 2.171, "O66": 2.228}, "iao_charge": 1.6, "iao_charge_in_the_clean_stack": 1.6}, {"atom": "O44", "bonds_angstrom": {"Al156": 1.745, "Hf15": 1.981, "Hf27": 2.206}, "bond_angles_degrees": [107.9, 108.0, 119.6], "iao_charge": -0.8, "iao_charge_in_the_clean_stack": -0.81}, {"atom": "Hf17", "bonds_angstrom": {"O197": 1.997, "O85": 2.059, "O201": 2.066, "O210": 2.114, "O81": 2.243, "O93": 2.449}, "iao_charge": 1.68, "iao_charge_in_the_clean_stack": 1.66}], "distances_across_the_defect_angstrom": {"Al160–Al128": 2.97, "Al140–Al128": 4.4, "Al140–Al160": 4.79}, "new_bonds_angstrom": {"Hf3–O86": 2.33, "Hf8–O90": 2.2, "Hf22–O88": 2.39, "Hf22–O103": 2.53, "Hf36–O184": 2.39, "O82–Al140": 1.8, "O108–Al147": 1.94, "O115–Al168": 2.15, "Al131–O226": 1.97}, "broken_bonds_angstrom": {"Hf8–O82": 3.93, "Hf13–O44": 3.39, "Hf17–O50": 3.38, "Hf28–O90": 2.92, "Hf38–O46": 2.93, "Hf40–O226": 3.71, "O86–Al161": 2.65, "O88–Al124": 3.46, "O108–Al144": 2.84, "Al147–O183": 3.16}, "largest_move_of_a_host_atom_angstrom": {"within 5 Å": 1.6, "beyond": 1.6}, "hirshfeld_spins": {"Al128": 0.27, "Al160": 0.26, "O183": 0.06, "O240": 0.05}, "hyperfine_couplings_MHz": [{"atom": "Al128", "isotope": "Al-27", "isotropic": 324.6, "principal_values": [302.8, 303.5, 367.5]}, {"atom": "Al160", "isotope": "Al-27", "isotropic": 302.4, "principal_values": [281.2, 282.0, 344.2]}, {"atom": "O240", "isotope": "O-17", "isotropic": -66.2, "principal_values": [-77.6, -60.7, -60.3]}, {"atom": "O183", "isotope": "O-17", "isotropic": -40.3, "principal_values": [-59.8, -30.6, -30.4]}], "localised_orbitals": [{"eV": 2.43, "spin": "up", "filling": 1.0, "share_on_the_near_atoms": 0.93, "largest_shares": {"Al128": 0.27, "Al160": 0.26, "O183": 0.07, "O55": 0.06}}, {"eV": 5.02, "spin": "down", "filling": 0.0, "share_on_the_near_atoms": 0.78, "largest_shares": {"Al128": 0.2, "Al160": 0.2, "O183": 0.06, "O240": 0.05}}], "included_correction_for_periodic_images_eV": 0.03, "near_atoms_angstrom": {"Al128": [1.68, -0.1, 0.59], "Al160": [-1.06, -0.01, 1.72], "O240": [1.3, -1.92, 0.33], "Al165": [-0.41, -2.35, -0.1], "O183": [-1.39, -1.68, 1.15], "O195": [1.42, 2.1, 0.68], "O176": [2.44, 0.37, -1.01], "O78": [-0.61, -1.95, -1.84], "O119": [-1.54, 2.29, -0.22], "Al153": [-0.31, 2.69, 0.96], "O55": [1.69, 0.19, 2.38], "O45": [-0.59, 1.66, 2.36], "O223": [-2.75, 0.31, 1.16], "O116": [-1.55, 0.88, -2.62], "Al140": [-0.79, -0.64, -3.01], "Al152": [-1.02, 2.46, -1.92], "O228": [0.85, -0.17, -3.43], "O200": [-0.76, -0.53, 3.51], "O241": [3.63, -0.42, 1.1], "O82": [-1.1, -1.08, -4.74], "Al131": [0.26, -0.01, -5.26], "O88": [1.4, -1.14, -5.9], "Hf22": [-0.31, -2.81, -5.95], "O201": [-4.91, 2.54, -4.07], "O226": [-0.81, 0.49, -6.83], "O74": [4.33, -1.89, -5.04], "Al156": [-4.92, -1.66, -4.68], "Hf15": [-2.99, 0.09, -6.59], "O210": [-2.34, 4.14, -5.6], "Hf13": [3.29, -0.89, -6.52], "O66": [4.47, 0.89, -5.9], "O81": [-3.87, -5.5, -3.62], "O103": [-2.11, -1.62, -7.28], "O44": [-4.36, -1.32, -6.3], "O118": [2.52, 0.75, -7.54], "Hf17": [-4.43, 4.13, -5.3], "O83": [3.06, -2.87, -7.01], "O41": [0.26, -2.4, -8.0], "Hf27": [-3.58, -3.19, -7.16], "O197": [5.0, 5.26, -4.78], "Hf8": [-0.82, -0.79, -8.65], "O216": [4.33, -1.08, -8.41], "O85": [5.44, 3.6, -6.94], "O213": [0.75, 0.06, -9.52], "O93": [-3.67, -5.44, -7.14], "O90": [-1.65, 0.75, -9.97], "O77": [-1.34, -2.16, -10.09]}}, "higher_forms_without_the_electronic_search": {"HSE06": [{"eV_higher": 0.15, "net_spin_moment_mu_B": 1, "new_bonds_angstrom": {"Hf3–O86": 2.3, "Hf8–O90": 2.18, "Hf15–O82": 2.73, "Hf22–O88": 2.4, "Hf22–O103": 2.32, "Hf36–O184": 2.4, "O82–Al140": 1.81, "O108–Al147": 2.0, "O119–Al160": 1.93, "Al131–O226": 1.99}, "broken_bonds_angstrom": {"Hf8–O82": 3.98, "Hf13–O44": 3.47, "Hf17–O50": 3.3, "Hf28–O90": 2.89, "Hf38–O46": 2.94, "Hf40–O226": 3.65, "O86–Al161": 2.73, "O88–Al124": 3.47, "O108–Al144": 2.74, "Al147–O183": 3.38, "Al160–O200": 3.0}}], "r²SCAN": [{"eV_higher": 0.2, "net_spin_moment_mu_B": 1, "new_bonds_angstrom": {"Hf3–O86": 2.29, "Hf8–O90": 2.19, "Hf15–O82": 2.72, "Hf22–O88": 2.38, "Hf22–O103": 2.31, "Hf36–O184": 2.44, "O82–Al140": 1.81, "O108–Al147": 2.03, "O119–Al160": 1.94, "Al131–O226": 1.99}, "broken_bonds_angstrom": {"Hf8–O82": 3.98, "Hf13–O44": 3.47, "Hf17–O50": 3.28, "Hf28–O90": 2.83, "Hf38–O46": 2.96, "Hf40–O226": 3.65, "O86–Al161": 2.71, "O88–Al124": 3.47, "O108–Al144": 2.63, "Al147–O183": 3.36, "Al160–O200": 2.99}}, {"eV_higher": 0.41, "net_spin_moment_mu_B": 1, "new_bonds_angstrom": {"Hf3–O86": 2.35, "Hf36–O184": 2.52, "Hf38–O87": 2.72, "O108–Al147": 1.9}, "broken_bonds_angstrom": {"Hf38–O46": 3.04, "O86–Al161": 2.72, "O108–Al144": 2.83, "Al147–O183": 3.21}}, {"eV_higher": 0.48, "net_spin_moment_mu_B": 1, "new_bonds_angstrom": {"O55–Al160": 1.99, "O108–Al147": 1.93, "O115–Al126": 2.03}, "broken_bonds_angstrom": {"O55–Al125": 2.93, "O108–Al144": 2.74, "Al147–O183": 3.18}}, {"eV_higher": 0.78, "net_spin_moment_mu_B": 1, "new_bonds_angstrom": {"Hf8–O90": 2.57, "O115–Al126": 1.84, "O119–Al160": 1.84, "Al128–O195": 2.02, "Al153–O209": 1.91, "Al154–O241": 2.05}, "broken_bonds_angstrom": {"Al126–O209": 2.73, "Al137–O241": 2.74, "Al160–O200": 3.04}}]}}, {"charge": "0", "formation_energy_eV": {"HSE06": 6.72, "HISS": 7.24, "r²SCAN": 7.05}, "in_HSE06": {"net_spin_moment_mu_B": 0, "atoms": [{"atom": "Al140", "bonds_angstrom": {"O228": 1.751, "O116": 1.761, "O78": 1.863, "Al160": 2.815}, "bond_angles_degrees": [86.1, 98.7, 99.1, 100.1, 134.9, 147.3], "iao_charge": 1.08, "iao_charge_in_the_clean_stack": 1.38}, {"atom": "Al160", "bonds_angstrom": {"O223": 1.76, "O45": 1.834, "O119": 1.87, "Al140": 2.815}, "bond_angles_degrees": [81.4, 84.0, 96.9, 97.3, 114.5, 146.3], "iao_charge": 0.98, "iao_charge_in_the_clean_stack": 1.3}, {"atom": "Al128", "bonds_angstrom": {"O55": 1.825, "O176": 1.859, "O240": 1.862, "O241": 1.979, "O195": 2.227}, "iao_charge": 1.12, "iao_charge_in_the_clean_stack": 1.29}, {"atom": "O183", "bonds_angstrom": {"Al165": 1.804, "Al138": 1.892, "Al147": 1.965}, "bond_angles_degrees": [100.8, 112.7, 133.6], "iao_charge": -0.86, "iao_charge_in_the_clean_stack": -0.86}, {"atom": "O200", "bonds_angstrom": {"Al129": 1.757, "Al147": 1.765, "Al141": 1.782}, "bond_angles_degrees": [100.4, 100.9, 138.3], "iao_charge": -0.93, "iao_charge_in_the_clean_stack": -0.88}], "distances_across_the_defect_angstrom": {"Al140–Al160": 2.82, "Al160–Al128": 2.92, "Al140–Al128": 3.15}, "new_bonds_angstrom": {"O115–Al126": 2.09, "O119–Al160": 1.87, "Al140–Al160": 2.82, "Al153–O209": 2.06}, "broken_bonds_angstrom": {"Al160–O183": 2.3, "Al160–O200": 3.07}, "largest_move_of_a_host_atom_angstrom": {"within 5 Å": 0.91, "beyond": 0.38}, "localised_orbitals": [{"eV": 1.42, "spin": "both", "filling": 1.0, "share_on_the_near_atoms": 0.93, "largest_shares": {"Al160": 0.22, "Al140": 0.21, "Al128": 0.13, "O119": 0.07}}], "included_correction_for_periodic_images_eV": 0.0, "near_atoms_angstrom": {"Al160": [-1.06, 0.66, 0.86], "Al140": [-0.46, -0.29, -1.73], "Al128": [1.73, -0.13, 0.53], "O240": [1.32, -1.94, 0.52], "Al165": [-0.41, -2.38, 0.37], "O119": [-1.02, 2.3, -0.04], "O183": [-1.5, -1.5, 1.51], "O78": [-0.65, -2.12, -1.45], "O176": [2.5, 0.31, -1.11], "O195": [1.66, 2.09, 0.65], "O45": [-0.48, 1.65, 2.29], "O223": [-2.8, 0.43, 0.79], "O55": [1.79, 0.21, 2.32], "O116": [-1.52, 0.99, -2.31], "O228": [0.67, -0.32, -3.06], "Al153": [0.11, 2.95, 1.22], "Al152": [-0.9, 2.63, -1.77], "O200": [-0.39, -0.49, 3.62], "Al138": [-3.29, -1.43, 0.9], "O241": [3.59, -0.58, 1.02], "Al147": [-1.77, -1.58, 3.45], "Al129": [-0.08, 1.17, 4.11], "Al141": [0.57, -1.37, 4.84]}}, "change of HSE06's formation energy in a cell of twice the area, eV": -0.09, "higher_forms_without_the_electronic_search": {"r²SCAN": [{"eV_higher": 0.05, "net_spin_moment_mu_B": 0, "new_bonds_angstrom": {"O119–Al160": 1.98, "Al140–Al160": 2.84}, "broken_bonds_angstrom": {"Al160–O200": 3.02}}, {"eV_higher": 0.45, "net_spin_moment_mu_B": 0, "new_bonds_angstrom": {"Hf3–O86": 2.34, "Hf8–O90": 2.23, "Hf22–O88": 2.36, "Hf22–O103": 2.56, "Hf36–O184": 2.44, "Hf40–O111": 2.82, "O82–Al140": 1.82, "O108–Al147": 2.01, "O115–Al168": 2.07, "Al128–Al160": 2.53, "Al131–O226": 1.98}, "broken_bonds_angstrom": {"Hf8–O82": 3.94, "Hf13–O44": 3.38, "Hf17–O50": 3.41, "Hf28–O90": 2.85, "Hf40–O226": 3.74, "O86–Al161": 2.58, "O88–Al124": 3.53, "O108–Al144": 2.81, "Al128–O241": 2.78, "Al147–O183": 2.98}}, {"eV_higher": 0.97, "net_spin_moment_mu_B": 0, "new_bonds_angstrom": {"O55–Al160": 1.78, "O115–Al126": 2.09, "O116–Al128": 1.78, "O119–Al128": 1.82, "Al128–Al140": 2.61, "Al128–O223": 1.79, "Al140–O176": 1.88, "Al140–O240": 1.93}, "broken_bonds_angstrom": {"O55–Al128": 4.29, "O116–Al140": 3.38, "Al128–O176": 3.8, "Al128–O240": 3.75, "Al128–O241": 5.62, "Al160–O223": 3.13}}]}}], "to_add_to_HSE06's_formation_energies_eV": {"with O from amorphous Al₂O₃ that is in equilibrium with the element Al": -5.0}, "charges_tried_and_not_held": {"r²SCAN": {"−1": "an electron lay in the stack's own empty states, wholly or in part"}}, "agreement_of_the_functionals": {"formation_energies_of_one_sign": "2 of 3"}, "run_times": ["r²SCAN relaxation in our DFT code, 20 runs (249 to 250 atoms): 68 to 1,222 s each on 16 vCPUs (AMD EPYC, Intel Xeon, Intel Xeon 6975P-C).", "search of the defect's forms with the learned potential PET-MAD, 2 runs (249 atoms): 397 to 436 s each on 16 vCPUs (AMD EPYC).", "r²SCAN single point with a search for lower states in our DFT code, 4 runs (249 to 250 atoms): 200 to 490 s each on 16 vCPUs (AMD EPYC).", "r²SCAN rough single points on the proposed forms in our DFT code, 2 runs (249 atoms): 158 to 243 s each on 16 vCPUs (AMD EPYC).", "r²SCAN relaxation in our DFT code (249 atoms): 17 s on one H100.", "relaxations with a learned potential, and not DFT, 6 runs (249 atoms): 10 to 16 s each on one shared H100.", "HSE06 relaxation in our DFT code, 4 runs (249 to 250 atoms): 497 to 1,172 s each on 16 vCPUs (AMD EPYC, Intel Xeon, Intel Xeon 6975P-C).", "HSE06 single point with a search for lower states in our DFT code (250 atoms): 50 s on one H200.", "HSE06 relaxation in our DFT code, 2 runs (249 atoms): 683 to 1,239 s each on 32 vCPUs (AMD EPYC, Intel Xeon).", "HSE06 single point with a search for lower states in our DFT code, 4 runs (249 atoms): 48 to 300 s each on one H100.", "HISS single point with a search for lower states in our DFT code, 3 runs (249 atoms): 991 to 2,075 s each on 32 vCPUs (AMD EPYC, Intel Xeon).", "HISS single point with a search for lower states in our DFT code (250 atoms): 88 s on one H200.", "TASK single point with a search for lower states in our DFT code, 4 runs (249 to 250 atoms): 205 to 670 s each on 16 vCPUs (AMD EPYC, Intel Xeon).", "HSE06 single point with a search for lower states in our DFT code, 3 runs (249 atoms): 1,074 to 3,255 s each on 32 vCPUs (AMD EPYC).", "HSE06 relaxation in our DFT code (500 atoms): 27 s on one H200.", "HSE06 relaxation in our DFT code, 3 runs (499 atoms): 67 to 154 s each on one H100."]}